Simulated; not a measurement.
{"formula": "Sb2Te", "space_group": "P-3m1", "property": "dilute substitutional solute", "of": {"solute": "V"}, "method": {"name": "r²SCAN+rVV10 supercell, relaxed in a fixed cell and corrected for its strain", "program": "dft", "known_error": "In pure non-magnetic metals, plain r²SCAN missed 22 measured heats of solution by 0.13 eV on average and up to 0.5, 32 changes of volume by 0.6 Å³ and up to 3.8, with transition metals' the worst, and 18 bindings with a vacancy by 0.07 eV and up to 0.2, and all three heats at saturation were 0.3 to 0.7 eV too high; no compound was checked."}, "notes": ["One atom of V took the place of one of Sb or Te in a supercell of 63 atoms that repeats every 11.4 Å, and the atoms were relaxed in the fixed cell. Each of five unlike sites was calculated.", "An element's sites are numbered in the order in which the structure lists them.", "The values leave out spin–orbit coupling."], "caution": "Some of these results are doubtful; see the notes after them.", "structure": {"cell": {"a": 4.31, "c": 17.787}, "sites": [["Sb", "2c", 0, 0, 0.3489], ["Sb", "2d", "1/3", "2/3", 0.11], ["Sb", "2d", "1/3", "2/3", 0.4343], ["Te", "1a", 0, 0, 0], ["Te", "2d", "1/3", "2/3", 0.7948]], "relaxed_in": "r²SCAN+rVV10", "starting_structure": "a calculated one from the Materials Project"}, "values": {"replaces": "Sb", "site": ["Sb", "2d", "1/3", "2/3", 0.11], "heat_of_solution_from_its_element_eV": -1.14, "chemical_potential_of_the_replaced_atom_for_that_heat_from_its_element_eV": 0.0, "heat_of_solution_at_saturation_eV": 0.07, "change_of_volume_Å3_per_solute_atom": -14.9, "solute_moment_μB": 2.5}, "ground_state": {"method": "r²SCAN+rVV10", "program": "dft", "energy_above_hull_meV_per_atom": 6, "magnetic_order": "none"}, "notes_on_the_results": {"notes": ["Its heat of solution on Sb2 is −1.14 eV, counted from bcc V (space group Im-3m), so dissolving it gives off heat. That is for the growth of the host that favours the solute most, with a chemical potential, counted from the element at 0 K, of 0.00 eV for Sb, in equilibrium with elemental Sb. The heat would be 0.61 eV on Sb1, 1.09 eV on Sb3, 1.14 eV on Te2 and 2.02 eV on Te1, in the growth that favours each. At saturation the heat on Sb2 is 0.07 eV, with chemical potentials, counted from the elements at 0 K, of −1.21 eV for V and 0.00 eV for Sb, in equilibrium with elemental Sb, solid Sb₈Te₉ and solid VTe₂ (structure by analogy). That heat depends on how stable solid VTe₂ really is, for which only a predicted structure was used. The higher the heat at saturation, the less dissolves.", "With the V on Sb2, relaxing moves the nearest atoms: 6 Te by 0.21 Å inwards on average. The V ends 0.14 Å off the site, and as nearest neighbours has 6 Te at 2.84 to 2.90 Å. By the cell's stress and the host's bulk modulus, each atom of V would shrink the crystal by 14.9 Å³, or 47% of a mean atom's volume. For the fixed cell's strain, 0.01 eV has been taken off its energy there. The solute is set against the supercell relaxed without it, which lies 0.02 eV above the undistorted crystal. The V has a moment of 2.54 μB. A real solute's may fluctuate or be screened, which this calculation can't show, and its size and heat depend on it. The cell has a net moment of 3.02 μB, along the solute's.", "On Sb1 the V would change the volume by −16.1 Å³, ends 0.56 Å off the site, has a moment of 2.58 μB, and has 3 Sb at 2.87 Å and 3 Te at 2.96 Å. On Sb3 it would change the volume by −19.7 Å³, has a moment of 2.56 μB, and has 6 Sb at 2.81 to 3.08 Å. On Te2 it would change the volume by −23.3 Å³, ends 0.56 Å off the site, has a moment of 2.60 μB, and has 6 Sb at 2.82 to 3.05 Å. On Te1 it would change the volume by −20.2 Å³, ends 0.61 Å off the site, has a moment of 2.83 μB, and has 6 Sb at 2.86 to 2.94 Å.", "No site between the atoms was calculated. Each cell was relaxed again after the V had been pushed 0.3 Å off its place, so that no symmetry could hold it. That lowered the cell's energy by 0.07 eV for the lone V on Te1, and the results above are for that form. A lower form may still have been missed. Zero-point motion and the entropy of vibrations are left out.", "Only the neutral solute was calculated. The host's bands only touch or overlap slightly, so the real crystal may have a gap, and a charged solute may then cost less.", "The remaining notes are on the crystal's structure and ground state.", "The ground state's bands, in r²SCAN+rVV10, touch or overlap only slightly, and that functional can close a real gap."]}, "run_times": {"this_property": ["Choice of a supercell: 4 s on 16 vCPUs (Intel Xeon).", "r²SCAN+rVV10 single point, 3 runs (9 atoms, 168 k-points): 12 to 13 s each on 4 vCPUs (AMD EPYC), summing to 38 s.", "r²SCAN+rVV10 single point, 18 runs (63 atoms): from 37 s (24 k-points) to 4.2 min (24 k-points, spin-polarised) on 16 vCPUs (AMD EPYC), summing to 30 min.", "r²SCAN+rVV10 relaxation in a fixed cell, 21 runs (63 atoms, 9 k-points): from 46 s (5 steps) to 5.6 min (spin-polarised, 9 steps) on 16 vCPUs (AMD EPYC), summing to 48 min.", "Together these used 21 vCPU-hours.", "Its runs, timed or not, include those on the perfect crystal, but not any shared ones behind its elements' energies and its competing phases."]}}